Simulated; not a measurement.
{"material": "amorphous Y₀.₈Ba₀.₂O₁.₄ on 4H-SiC", "family": "amorphous insulators on GaN and silicon carbide", "design": {"channel": "4H-SiC", "host": "Y", "guest": "Ba", "share": 0.2, "nitrogen": 0}, "what": "one periodic stack of amorphous Y₀.₈Ba₀.₂O₁.₄ and 4H-SiC(0001), with two interfaces", "formula": "Ba7Y28C120H24O61Si120", "method": "Quenched from the melt with the learned potential PET-MAD, and partly relaxed in r²SCAN with the channel's inner planes held. The barriers use this stack's line-up, HSE06 edges for the channel, and dielectric-dependent PBE0 edges for the vibrating glass. The channel is two mirrored halves, whose backs are capped with hydrogen and face each other across a gap.", "check_against_measurements": {"summary": "Barriers for holes were compared with 18 photoemission values from three groups, mostly of simple oxides on GaN. A change of insulator within one group's values was 0.63 eV off, against 1.03 eV for predicting no change, but among the metal oxides alone it was hardly better than predicting no change. Barriers for electrons failed the same check (1.6 eV off, no better than no change), and oxynitrides, the interface's own dipole and the other properties are unchecked.", "properties": {"barrier for holes": {"bar": "missed, with an error in a change of 0.63 eV, where 0.5 was allowed and predicting no change gives 1.03", "least_change_taken_as_resolved": "0.65 eV"}}, "failed": {"barrier for electrons": "an error in a change of 1.63 eV, against a bar of 0.50 and 1.60 for predicting no change"}}, "known_limit": "Against 12 measured cases on GaN and SiC, ten of this method's conduction edges were within about 0.8 eV, as often high as low. MgO's was about 3 eV too low, and that of an oxide of Al and Ti 1.5 eV too high. So a change in the barrier for electrons between insulators was no better than predicting none.", "caveats": ["By our own rule, a cell is partly crystallised if its cations' strongest Bragg peak is over half a perfect crystal's. Glassy ones have 0.15 to 0.4 of it, and some lie between.", "The hybrid's gaps of these glasses can miss those of real films by about 2 eV either way. Silica's is 9.9 eV against a measured 8.9 (Afanas'ev and Stesmans, 2000), and MgO's barriers on GaN are 2.3 eV for holes and 0.1 for electrons, against a measured 1.2 and 2.8 (Supardan and colleagues, 2019)."], "quench_ps": 13.8, "partly_crystallised": false, "strongest_bragg_peak_of_the_cations": 0.469, "barriers_ev": {"electrons": -0.405, "holes": 2.564}, "r2scan_gap_at_one_k_point_ev": 1.762, "largest_force_left_ev_angstrom": 0.112, "structure_from_learned_potential": {"lattice_angstrom": [[9.228, 5.328, 0.0], [-9.228, 5.328, 0.0], [0.0, 0.0, 45.706]], "sites_fractional": [["Si", 0.9966, 0.5016, 0.5992], ["Si", 0.1727, 0.8377, 0.6007], ["Si", 0.001, 0.0044, 0.5997], ["Si", 0.1683, 0.336, 0.5993], ["Si", 0.3362, 0.6676, 0.5992], ["Si", 0.3313, 0.1681, 0.6014], ["Si", 0.5005, 0.4989, 0.6004], ["Si", 0.6693, 0.8334, 0.5992], ["Si", 0.5021, 0.0025, 0.6004], ["Si", 0.6691, 0.3381, 0.5996], ["Si", 0.8371, 0.6699, 0.5988], ["Si", 0.8341, 0.1705, 0.6005], ["C", 0.168, 0.6684, 0.5866], ["C", 0.3358, 0.0035, 0.5866], ["C", 0.1672, 0.1688, 0.586], ["C", 0.3354, 0.5014, 0.5857], ["C", 0.5023, 0.8353, 0.5862], ["C", 0.4991, 0.3325, 0.5865], ["C", 0.6679, 0.6665, 0.5859], ["C", 0.8342, 0.0026, 0.5861], ["C", 0.6678, 0.1695, 0.5865], ["C", 0.8335, 0.5027, 0.5849], ["C", 0.0047, 0.8381, 0.5864], ["C", 0.0006, 0.3359, 0.5861], ["Si", 0.1668, 0.6671, 0.5448], ["Si", 0.3337, 0.0009, 0.545], ["Si", 0.1668, 0.1669, 0.5447], ["Si", 0.3337, 0.5002, 0.5445], ["Si", 0.5004, 0.8338, 0.5446], ["Si", 0.4995, 0.3328, 0.545], ["Si", 0.6666, 0.6663, 0.5446], ["Si", 0.8335, 0.0006, 0.5447], ["Si", 0.6667, 0.167, 0.5449], ["Si", 0.8331, 0.5003, 0.5441], ["Si", 0.0012, 0.8344, 0.5448], ["Si", 0.9999, 0.3336, 0.5447], ["C", 0.1667, 0.5, 0.5308], ["C", 0.3333, 0.8333, 0.5308], ["C", 0.1667, 1.0, 0.5308], ["C", 0.3333, 0.3333, 0.5308], ["C", 0.5, 0.6667, 0.5308], ["C", 0.5, 0.1667, 0.5308], ["C", 0.6667, 0.5, 0.5308], ["C", 0.8333, 0.8333, 0.5308], ["C", 0.6667, 1.0, 0.5308], ["C", 0.8333, 0.3333, 0.5308], ["C", 0.0, 0.6667, 0.5308], ["C", 0.0, 0.1667, 0.5308], ["Si", 0.1667, 0.5, 0.4894], ["Si", 0.3333, 0.8333, 0.4894], ["Si", 0.1667, 1.0, 0.4894], ["Si", 0.3333, 0.3333, 0.4894], ["Si", 0.5, 0.6667, 0.4894], ["Si", 0.5, 0.1667, 0.4894], ["Si", 0.6667, 0.5, 0.4894], ["Si", 0.8333, 0.8333, 0.4894], ["Si", 0.6667, 1.0, 0.4894], ["Si", 0.8333, 0.3333, 0.4894], ["Si", 0.0, 0.6667, 0.4894], ["Si", 0.0, 0.1667, 0.4894], ["C", 0.1667, 0.6667, 0.4756], ["C", 0.3333, 0.0, 0.4756], ["C", 0.1667, 0.1667, 0.4756], ["C", 0.3333, 0.5, 0.4756], ["C", 0.5, 0.8333, 0.4756], ["C", 0.5, 0.3333, 0.4756], ["C", 0.6667, 0.6667, 0.4756], ["C", 0.8333, 0.0, 0.4756], ["C", 0.6667, 0.1667, 0.4756], ["C", 0.8333, 0.5, 0.4756], ["C", 0.0, 0.8333, 0.4756], ["C", 0.0, 0.3333, 0.4756], ["Si", 0.1667, 0.6667, 0.4343], ["Si", 0.3333, 0.0, 0.4343], ["Si", 0.1667, 0.1667, 0.4343], ["Si", 0.3333, 0.5, 0.4343], ["Si", 0.5, 0.8333, 0.4343], ["Si", 0.5, 0.3333, 0.4343], ["Si", 0.6667, 0.6667, 0.4343], ["Si", 0.8333, 0.0, 0.4343], ["Si", 0.6667, 0.1667, 0.4343], ["Si", 0.8333, 0.5, 0.4343], ["Si", 0.0, 0.8333, 0.4343], ["Si", 0.0, 0.3333, 0.4343], ["C", 1.0, 0.5, 0.4207], ["C", 0.1667, 0.8333, 0.4207], ["C", 0.0, 0.0, 0.4207], ["C", 0.1667, 0.3333, 0.4207], ["C", 0.3333, 0.6667, 0.4207], ["C", 0.3333, 0.1667, 0.4207], ["C", 0.5, 0.5, 0.4207], ["C", 0.6667, 0.8333, 0.4207], ["C", 0.5, 1.0, 0.4207], ["C", 0.6667, 0.3333, 0.4207], ["C", 0.8333, 0.6667, 0.4207], ["C", 0.8333, 0.1667, 0.4207], ["Si", 1.0, 0.5, 0.3792], ["Si", 0.1667, 0.8333, 0.3792], ["Si", 0.0, 0.0, 0.3792], ["Si", 0.1667, 0.3333, 0.3792], ["Si", 0.3333, 0.6667, 0.3792], ["Si", 0.3333, 0.1667, 0.3792], ["Si", 0.5, 0.5, 0.3792], ["Si", 0.6667, 0.8333, 0.3792], ["Si", 0.5, 1.0, 0.3792], ["Si", 0.6667, 0.3333, 0.3792], ["Si", 0.8333, 0.6667, 0.3792], ["Si", 0.8333, 0.1667, 0.3792], ["C", 0.1667, 0.6667, 0.3654], ["C", 0.3333, 0.0, 0.3654], ["C", 0.1667, 0.1667, 0.3654], ["C", 0.3333, 0.5, 0.3654], ["C", 0.5, 0.8333, 0.3654], ["C", 0.5, 0.3333, 0.3654], ["C", 0.6667, 0.6667, 0.3654], ["C", 0.8333, 0.0, 0.3654], ["C", 0.6667, 0.1667, 0.3654], ["C", 0.8333, 0.5, 0.3654], ["C", 0.0, 0.8333, 0.3654], ["C", 0.0, 0.3333, 0.3654], ["H", 0.1667, 0.6667, 0.342], ["H", 0.3333, 0.0, 0.342], ["H", 0.1667, 0.1667, 0.342], ["H", 0.3333, 0.5, 0.342], ["H", 0.5, 0.8333, 0.342], ["H", 0.5, 0.3333, 0.342], ["H", 0.6667, 0.6667, 0.342], ["H", 0.8333, 0.0, 0.342], ["H", 0.6667, 0.1667, 0.342], ["H", 0.8333, 0.5, 0.342], ["H", 0.0, 0.8333, 0.342], ["H", 0.0, 0.3333, 0.342], ["Si", 0.004, 0.5066, 0.9985], ["Si", 0.1752, 0.84, 0.9979], ["Si", 0.9971, 0.9935, 0.9993], ["Si", 0.1629, 0.3317, 0.9979], ["Si", 0.3347, 0.6679, 0.999], ["Si", 0.3311, 0.1675, 0.9985], ["Si", 0.4926, 0.4964, 0.9993], ["Si", 0.6659, 0.8312, 0.0111], ["Si", 0.5036, 0.0026, 0.0003], ["Si", 0.6652, 0.3315, 0.9985], ["Si", 0.8339, 0.6646, 0.9974], ["Si", 0.8314, 0.164, 0.0013], ["C", 0.1708, 0.671, 0.0131], ["C", 0.3371, 0.0044, 0.0137], ["C", 0.1629, 0.1649, 0.0126], ["C", 0.3293, 0.4983, 0.0132], ["C", 0.4996, 0.8335, 0.0147], ["C", 0.499, 0.3336, 0.0129], ["C", 0.6654, 0.6626, 0.0131], ["C", 0.8342, 0.998, 0.0154], ["C", 0.6674, 0.1683, 0.0143], ["C", 0.8324, 0.4996, 0.0125], ["C", 0.0005, 0.8297, 0.0125], ["C", 0.9997, 0.3348, 0.0128], ["Si", 0.167, 0.6673, 0.0544], ["Si", 0.3337, 0.0012, 0.0547], ["Si", 0.1664, 0.1665, 0.0543], ["Si", 0.3314, 0.4987, 0.0546], ["Si", 0.4984, 0.8334, 0.0563], ["Si", 0.4994, 0.3327, 0.0544], ["Si", 0.6668, 0.6645, 0.0558], ["Si", 0.8349, 0.0009, 0.0566], ["Si", 0.6666, 0.1681, 0.0551], ["Si", 0.8336, 0.5, 0.0542], ["Si", 0.0008, 0.8323, 0.0542], ["Si", 0.0005, 0.3345, 0.0544], ["C", 0.1667, 0.5, 0.0687], ["C", 0.3333, 0.8333, 0.0687], ["C", 0.1667, 1.0, 0.0687], ["C", 0.3333, 0.3333, 0.0687], ["C", 0.5, 0.6667, 0.0687], ["C", 0.5, 0.1667, 0.0687], ["C", 0.6667, 0.5, 0.0687], ["C", 0.8333, 0.8333, 0.0687], ["C", 0.6667, 1.0, 0.0687], ["C", 0.8333, 0.3333, 0.0687], ["C", 0.0, 0.6667, 0.0687], ["C", 0.0, 0.1667, 0.0687], ["Si", 0.1667, 0.5, 0.1102], ["Si", 0.3333, 0.8333, 0.1102], ["Si", 0.1667, 1.0, 0.1102], ["Si", 0.3333, 0.3333, 0.1102], ["Si", 0.5, 0.6667, 0.1102], ["Si", 0.5, 0.1667, 0.1102], ["Si", 0.6667, 0.5, 0.1102], ["Si", 0.8333, 0.8333, 0.1102], ["Si", 0.6667, 1.0, 0.1102], ["Si", 0.8333, 0.3333, 0.1102], ["Si", 0.0, 0.6667, 0.1102], ["Si", 0.0, 0.1667, 0.1102], ["C", 0.1667, 0.6667, 0.124], ["C", 0.3333, 0.0, 0.124], ["C", 0.1667, 0.1667, 0.124], ["C", 0.3333, 0.5, 0.124], ["C", 0.5, 0.8333, 0.124], ["C", 0.5, 0.3333, 0.124], ["C", 0.6667, 0.6667, 0.124], ["C", 0.8333, 0.0, 0.124], ["C", 0.6667, 0.1667, 0.124], ["C", 0.8333, 0.5, 0.124], ["C", 0.0, 0.8333, 0.124], ["C", 0.0, 0.3333, 0.124], ["Si", 0.1667, 0.6667, 0.1653], ["Si", 0.3333, 0.0, 0.1653], ["Si", 0.1667, 0.1667, 0.1653], ["Si", 0.3333, 0.5, 0.1653], ["Si", 0.5, 0.8333, 0.1653], ["Si", 0.5, 0.3333, 0.1653], ["Si", 0.6667, 0.6667, 0.1653], ["Si", 0.8333, 0.0, 0.1653], ["Si", 0.6667, 0.1667, 0.1653], ["Si", 0.8333, 0.5, 0.1653], ["Si", 0.0, 0.8333, 0.1653], ["Si", 0.0, 0.3333, 0.1653], ["C", 1.0, 0.5, 0.1789], ["C", 0.1667, 0.8333, 0.1789], ["C", 0.0, 0.0, 0.1789], ["C", 0.1667, 0.3333, 0.1789], ["C", 0.3333, 0.6667, 0.1789], ["C", 0.3333, 0.1667, 0.1789], ["C", 0.5, 0.5, 0.1789], ["C", 0.6667, 0.8333, 0.1789], ["C", 0.5, 1.0, 0.1789], ["C", 0.6667, 0.3333, 0.1789], ["C", 0.8333, 0.6667, 0.1789], ["C", 0.8333, 0.1667, 0.1789], ["Si", 1.0, 0.5, 0.2204], ["Si", 0.1667, 0.8333, 0.2204], ["Si", 0.0, 0.0, 0.2204], ["Si", 0.1667, 0.3333, 0.2204], ["Si", 0.3333, 0.6667, 0.2204], ["Si", 0.3333, 0.1667, 0.2204], ["Si", 0.5, 0.5, 0.2204], ["Si", 0.6667, 0.8333, 0.2204], ["Si", 0.5, 1.0, 0.2204], ["Si", 0.6667, 0.3333, 0.2204], ["Si", 0.8333, 0.6667, 0.2204], ["Si", 0.8333, 0.1667, 0.2204], ["C", 0.1667, 0.6667, 0.2341], ["C", 0.3333, 0.0, 0.2341], ["C", 0.1667, 0.1667, 0.2341], ["C", 0.3333, 0.5, 0.2341], ["C", 0.5, 0.8333, 0.2341], ["C", 0.5, 0.3333, 0.2341], ["C", 0.6667, 0.6667, 0.2341], ["C", 0.8333, 0.0, 0.2341], ["C", 0.6667, 0.1667, 0.2341], ["C", 0.8333, 0.5, 0.2341], ["C", 0.0, 0.8333, 0.2341], ["C", 0.0, 0.3333, 0.2341], ["H", 0.1667, 0.6667, 0.2576], ["H", 0.3333, 0.0, 0.2576], ["H", 0.1667, 0.1667, 0.2576], ["H", 0.3333, 0.5, 0.2576], ["H", 0.5, 0.8333, 0.2576], ["H", 0.5, 0.3333, 0.2576], ["H", 0.6667, 0.6667, 0.2576], ["H", 0.8333, 0.0, 0.2576], ["H", 0.6667, 0.1667, 0.2576], ["H", 0.8333, 0.5, 0.2576], ["H", 0.0, 0.8333, 0.2576], ["H", 0.0, 0.3333, 0.2576], ["Y", 0.1139, 0.1316, 0.9319], ["Y", 0.0089, 0.8357, 0.6639], ["O", 0.7389, 0.6542, 0.6875], ["O", 0.1989, 0.7951, 0.8077], ["O", 0.2317, 0.2015, 0.829], ["Y", 0.21, 0.4519, 0.7321], ["O", 0.8513, 0.6764, 0.6345], ["Y", 0.0471, 0.2531, 0.7935], ["O", 0.9756, 0.9804, 0.9642], ["O", 0.675, 0.8295, 0.6352], ["O", 0.5313, 0.6054, 0.909], ["O", 0.5149, 0.9956, 0.9654], ["O", 0.1142, 0.4677, 0.8204], ["O", 0.3382, 0.6048, 0.6925], ["O", 0.1785, 0.9769, 0.7519], ["O", 0.6806, 0.3533, 0.6352], ["O", 0.6909, 0.8502, 0.8582], ["O", 0.9924, 0.9976, 0.6928], ["Y", 0.8413, 0.288, 0.7387], ["Ba", 0.9325, 0.5498, 0.7984], ["O", 0.2204, 0.6038, 0.8953], ["Y", 0.3208, 0.5231, 0.9314], ["Y", 0.7721, 0.0698, 0.8737], ["O", 0.6566, 0.3241, 0.9624], ["O", 0.3412, 0.2465, 0.7056], ["Ba", 0.516, 0.1949, 0.6719], ["O", 0.7184, 0.8222, 0.7431], ["Y", 0.1273, 0.4241, 0.8664], ["O", 0.5276, 0.8787, 0.7904], ["O", 0.935, 0.7251, 0.7505], ["O", 0.2308, 0.3289, 0.8967], ["O", 0.1627, 0.3314, 0.9614], ["Y", 0.8236, 0.5094, 0.6682], ["Y", 0.5972, 0.1088, 0.7959], ["O", 0.7683, 0.5557, 0.8899], ["O", 0.4475, 0.5966, 0.8287], ["O", 0.8297, 0.2677, 0.7875], ["Y", 0.7236, 0.5984, 0.7353], ["Ba", 0.4206, 0.8405, 0.8634], ["O", 0.5401, 0.3929, 0.8469], ["O", 0.0584, 0.6729, 0.6873], ["Y", 0.3313, 0.2275, 0.8732], ["O", 0.4987, 0.4974, 0.6358], ["Y", 0.1381, 0.7409, 0.7333], ["Y", 0.3652, 0.8341, 0.6679], ["Y", 0.4291, 0.0814, 0.9337], ["O", 0.7419, 0.3998, 0.7114], ["Y", 0.436, 0.3923, 0.8039], ["Y", 0.1791, 0.202, 0.6714], ["Y", 0.1442, 0.4936, 0.6621], ["O", 0.2697, 0.415, 0.7765], ["Y", 0.6379, 0.488, 0.933], ["O", 0.9964, 0.2038, 0.7474], ["Ba", 0.7124, 0.7992, 0.8007], ["O", 0.6031, 0.1057, 0.7445], ["O", 0.6392, 0.5255, 0.7798], ["O", 0.1958, 0.8616, 0.963], ["O", 0.076, 0.3225, 0.693], ["O", 0.3181, 0.1674, 0.6373], ["Y", 0.534, 0.8711, 0.736], ["O", 0.8237, 0.1362, 0.967], ["Y", 0.8062, 0.0064, 0.6649], ["O", 0.3478, 0.9265, 0.7101], ["O", 0.589, 0.0175, 0.9029], ["O", 0.0119, 0.5217, 0.9633], ["Ba", 0.6838, 0.8932, 0.9411], ["O", 0.9161, 0.087, 0.9081], ["O", 0.4211, 0.1678, 0.7864], ["O", 0.5303, 0.2774, 0.9041], ["O", 0.9984, 0.0079, 0.6363], ["O", 0.1705, 0.3399, 0.6352], ["O", 0.0353, 0.5009, 0.7477], ["O", 0.3246, 0.1696, 0.9627], ["O", 0.3566, 0.6804, 0.964], ["O", 0.3184, 0.6909, 0.7496], ["Y", 0.6855, 0.3328, 0.8688], ["Y", 0.6131, 0.6213, 0.8667], ["O", 0.8152, 0.6547, 0.9616], ["O", 0.3389, 0.6659, 0.6355], ["O", 0.4873, 0.5008, 0.9638], ["Y", 0.9649, 0.9743, 0.7424], ["Ba", 0.8744, 0.3126, 0.9317], ["Ba", 0.0454, 0.7181, 0.9235], ["O", 0.8331, 0.1695, 0.6362], ["O", 0.6141, 0.1232, 0.8437], ["O", 0.9832, 0.4996, 0.635], ["O", 0.8941, 0.3217, 0.8723], ["Y", 0.5464, 0.6549, 0.6681], ["O", 0.5918, 0.8887, 0.6876], ["O", 0.9878, 0.0133, 0.792], ["O", 0.1842, 0.8437, 0.637], ["Y", 0.3927, 0.1239, 0.7373], ["Y", 0.1912, 0.0008, 0.8], ["Y", 0.3116, 0.654, 0.797], ["O", 0.4976, 0.9979, 0.6362], ["O", 0.2356, 0.0416, 0.9036]]}, "structure_after_r2scan": {"lattice_angstrom": [[9.228, 5.328, 0.0], [-9.228, 5.328, 0.0], [0.0, 0.0, 45.706]], "sites_fractional": [["Si", 0.9963, 0.4998, 0.5989], ["Si", 0.1725, 0.8363, 0.6003], ["Si", 0.0005, 0.0029, 0.5996], ["Si", 0.1677, 0.3347, 0.5992], ["Si", 0.3353, 0.666, 0.5992], ["Si", 0.3307, 0.1666, 0.6012], ["Si", 0.4999, 0.4976, 0.6002], ["Si", 0.6684, 0.8317, 0.5991], ["Si", 0.5017, 0.0017, 0.6001], ["Si", 0.6684, 0.3364, 0.5995], ["Si", 0.8363, 0.668, 0.5988], ["Si", 0.8335, 0.169, 0.6004], ["C", 0.1675, 0.667, 0.5865], ["C", 0.3354, 0.0025, 0.5864], ["C", 0.1666, 0.1678, 0.5861], ["C", 0.3347, 0.5003, 0.5858], ["C", 0.5016, 0.8341, 0.5863], ["C", 0.4988, 0.3314, 0.5866], ["C", 0.6675, 0.6654, 0.586], ["C", 0.8335, 0.0012, 0.5862], ["C", 0.6676, 0.1684, 0.5864], ["C", 0.8331, 0.5014, 0.5849], ["C", 0.004, 0.8365, 0.5865], ["C", 0.0003, 0.3344, 0.5861], ["Si", 0.1668, 0.6667, 0.5448], ["Si", 0.3337, 0.0008, 0.5449], ["Si", 0.1668, 0.1667, 0.5447], ["Si", 0.3336, 0.5, 0.5446], ["Si", 0.5002, 0.8334, 0.5447], ["Si", 0.4994, 0.3325, 0.545], ["Si", 0.6666, 0.666, 0.5446], ["Si", 0.8334, 0.0003, 0.5447], ["Si", 0.6666, 0.1668, 0.5449], ["Si", 0.833, 0.5001, 0.5442], ["Si", 0.001, 0.8341, 0.5448], ["Si", 0.9998, 0.3332, 0.5447], ["C", 0.1667, 0.5, 0.5308], ["C", 0.3333, 0.8333, 0.5308], ["C", 0.1667, 1.0, 0.5308], ["C", 0.3333, 0.3333, 0.5308], ["C", 0.5, 0.6667, 0.5308], ["C", 0.5, 0.1667, 0.5308], ["C", 0.6667, 0.5, 0.5308], ["C", 0.8333, 0.8333, 0.5308], ["C", 0.6667, 1.0, 0.5308], ["C", 0.8333, 0.3333, 0.5308], ["C", 0.0, 0.6667, 0.5308], ["C", 0.0, 0.1667, 0.5308], ["Si", 0.1667, 0.5, 0.4894], ["Si", 0.3333, 0.8333, 0.4894], ["Si", 0.1667, 1.0, 0.4894], ["Si", 0.3333, 0.3333, 0.4894], ["Si", 0.5, 0.6667, 0.4894], ["Si", 0.5, 0.1667, 0.4894], ["Si", 0.6667, 0.5, 0.4894], ["Si", 0.8333, 0.8333, 0.4894], ["Si", 0.6667, 1.0, 0.4894], ["Si", 0.8333, 0.3333, 0.4894], ["Si", 0.0, 0.6667, 0.4894], ["Si", 0.0, 0.1667, 0.4894], ["C", 0.1667, 0.6667, 0.4756], ["C", 0.3333, 0.0, 0.4756], ["C", 0.1667, 0.1667, 0.4756], ["C", 0.3333, 0.5, 0.4756], ["C", 0.5, 0.8333, 0.4756], ["C", 0.5, 0.3333, 0.4756], ["C", 0.6667, 0.6667, 0.4756], ["C", 0.8333, 0.0, 0.4756], ["C", 0.6667, 0.1667, 0.4756], ["C", 0.8333, 0.5, 0.4756], ["C", 0.0, 0.8333, 0.4756], ["C", 0.0, 0.3333, 0.4756], ["Si", 0.1667, 0.6667, 0.4343], ["Si", 0.3333, 0.0, 0.4343], ["Si", 0.1667, 0.1667, 0.4343], ["Si", 0.3333, 0.5, 0.4343], ["Si", 0.5, 0.8333, 0.4343], ["Si", 0.5, 0.3333, 0.4343], ["Si", 0.6667, 0.6667, 0.4343], ["Si", 0.8333, 0.0, 0.4343], ["Si", 0.6667, 0.1667, 0.4343], ["Si", 0.8333, 0.5, 0.4343], ["Si", 0.0, 0.8333, 0.4343], ["Si", 0.0, 0.3333, 0.4343], ["C", 1.0, 0.5, 0.4207], ["C", 0.1667, 0.8333, 0.4207], ["C", 0.0, 0.0, 0.4207], ["C", 0.1667, 0.3333, 0.4207], ["C", 0.3333, 0.6667, 0.4207], ["C", 0.3333, 0.1667, 0.4207], ["C", 0.5, 0.5, 0.4207], ["C", 0.6667, 0.8333, 0.4207], ["C", 0.5, 1.0, 0.4207], ["C", 0.6667, 0.3333, 0.4207], ["C", 0.8333, 0.6667, 0.4207], ["C", 0.8333, 0.1667, 0.4207], ["Si", 1.0, 0.5, 0.3792], ["Si", 0.1667, 0.8333, 0.3792], ["Si", 0.0, 0.0, 0.3792], ["Si", 0.1667, 0.3333, 0.3792], ["Si", 0.3333, 0.6667, 0.3792], ["Si", 0.3333, 0.1667, 0.3792], ["Si", 0.5, 0.5, 0.3792], ["Si", 0.6667, 0.8333, 0.3792], ["Si", 0.5, 1.0, 0.3792], ["Si", 0.6667, 0.3333, 0.3792], ["Si", 0.8333, 0.6667, 0.3792], ["Si", 0.8333, 0.1667, 0.3792], ["C", 0.1667, 0.6667, 0.3654], ["C", 0.3333, 0.0, 0.3654], ["C", 0.1667, 0.1667, 0.3654], ["C", 0.3333, 0.5, 0.3654], ["C", 0.5, 0.8333, 0.3654], ["C", 0.5, 0.3333, 0.3654], ["C", 0.6667, 0.6667, 0.3654], ["C", 0.8333, 0.0, 0.3654], ["C", 0.6667, 0.1667, 0.3654], ["C", 0.8333, 0.5, 0.3654], ["C", 0.0, 0.8333, 0.3654], ["C", 0.0, 0.3333, 0.3654], ["H", 0.1667, 0.6667, 0.342], ["H", 0.3333, 0.0, 0.342], ["H", 0.1667, 0.1667, 0.342], ["H", 0.3333, 0.5, 0.342], ["H", 0.5, 0.8333, 0.342], ["H", 0.5, 0.3333, 0.342], ["H", 0.6667, 0.6667, 0.342], ["H", 0.8333, 0.0, 0.342], ["H", 0.6667, 0.1667, 0.342], ["H", 0.8333, 0.5, 0.342], ["H", 0.0, 0.8333, 0.342], ["H", 0.0, 0.3333, 0.342], ["Si", 0.0027, 0.5055, 0.9983], ["Si", 0.1738, 0.839, 0.9978], ["Si", 0.9953, 0.9921, 0.9993], ["Si", 0.1614, 0.3308, 0.9981], ["Si", 0.3339, 0.6676, 0.999], ["Si", 0.3298, 0.167, 0.9986], ["Si", 0.4912, 0.4961, 0.9995], ["Si", 0.6653, 0.8312, 0.0109], ["Si", 0.5026, 0.0027, 0.0004], ["Si", 0.6642, 0.3313, 0.9988], ["Si", 0.8318, 0.6633, 0.9974], ["Si", 0.8303, 0.1634, 0.0012], ["C", 0.1694, 0.6703, 0.0128], ["C", 0.3356, 0.0036, 0.0135], ["C", 0.1617, 0.1641, 0.0125], ["C", 0.328, 0.4979, 0.0132], ["C", 0.4988, 0.8333, 0.0146], ["C", 0.4978, 0.3332, 0.0129], ["C", 0.6643, 0.6627, 0.013], ["C", 0.8336, 0.9979, 0.0154], ["C", 0.6667, 0.168, 0.0143], ["C", 0.8319, 0.4992, 0.0125], ["C", 0.9995, 0.8288, 0.0123], ["C", 0.9985, 0.3342, 0.0127], ["Si", 0.1668, 0.667, 0.0542], ["Si", 0.3336, 0.0012, 0.0546], ["Si", 0.166, 0.1661, 0.0542], ["Si", 0.331, 0.4984, 0.0545], ["Si", 0.4985, 0.8333, 0.0563], ["Si", 0.499, 0.3325, 0.0544], ["Si", 0.6666, 0.6647, 0.0558], ["Si", 0.8345, 0.0006, 0.0565], ["Si", 0.6665, 0.168, 0.0551], ["Si", 0.8336, 0.4999, 0.0541], ["Si", 0.0006, 0.8318, 0.0541], ["Si", 0.0001, 0.3344, 0.0543], ["C", 0.1667, 0.5, 0.0687], ["C", 0.3333, 0.8333, 0.0687], ["C", 0.1667, 1.0, 0.0687], ["C", 0.3333, 0.3333, 0.0687], ["C", 0.5, 0.6667, 0.0687], ["C", 0.5, 0.1667, 0.0687], ["C", 0.6667, 0.5, 0.0687], ["C", 0.8333, 0.8333, 0.0687], ["C", 0.6667, 1.0, 0.0687], ["C", 0.8333, 0.3333, 0.0687], ["C", 0.0, 0.6667, 0.0687], ["C", 0.0, 0.1667, 0.0687], ["Si", 0.1667, 0.5, 0.1102], ["Si", 0.3333, 0.8333, 0.1102], ["Si", 0.1667, 1.0, 0.1102], ["Si", 0.3333, 0.3333, 0.1102], ["Si", 0.5, 0.6667, 0.1102], ["Si", 0.5, 0.1667, 0.1102], ["Si", 0.6667, 0.5, 0.1102], ["Si", 0.8333, 0.8333, 0.1102], ["Si", 0.6667, 1.0, 0.1102], ["Si", 0.8333, 0.3333, 0.1102], ["Si", 0.0, 0.6667, 0.1102], ["Si", 0.0, 0.1667, 0.1102], ["C", 0.1667, 0.6667, 0.124], ["C", 0.3333, 0.0, 0.124], ["C", 0.1667, 0.1667, 0.124], ["C", 0.3333, 0.5, 0.124], ["C", 0.5, 0.8333, 0.124], ["C", 0.5, 0.3333, 0.124], ["C", 0.6667, 0.6667, 0.124], ["C", 0.8333, 0.0, 0.124], ["C", 0.6667, 0.1667, 0.124], ["C", 0.8333, 0.5, 0.124], ["C", 0.0, 0.8333, 0.124], ["C", 0.0, 0.3333, 0.124], ["Si", 0.1667, 0.6667, 0.1653], ["Si", 0.3333, 0.0, 0.1653], ["Si", 0.1667, 0.1667, 0.1653], ["Si", 0.3333, 0.5, 0.1653], ["Si", 0.5, 0.8333, 0.1653], ["Si", 0.5, 0.3333, 0.1653], ["Si", 0.6667, 0.6667, 0.1653], ["Si", 0.8333, 0.0, 0.1653], ["Si", 0.6667, 0.1667, 0.1653], ["Si", 0.8333, 0.5, 0.1653], ["Si", 0.0, 0.8333, 0.1653], ["Si", 0.0, 0.3333, 0.1653], ["C", 1.0, 0.5, 0.1789], ["C", 0.1667, 0.8333, 0.1789], ["C", 0.0, 0.0, 0.1789], ["C", 0.1667, 0.3333, 0.1789], ["C", 0.3333, 0.6667, 0.1789], ["C", 0.3333, 0.1667, 0.1789], ["C", 0.5, 0.5, 0.1789], ["C", 0.6667, 0.8333, 0.1789], ["C", 0.5, 1.0, 0.1789], ["C", 0.6667, 0.3333, 0.1789], ["C", 0.8333, 0.6667, 0.1789], ["C", 0.8333, 0.1667, 0.1789], ["Si", 1.0, 0.5, 0.2204], ["Si", 0.1667, 0.8333, 0.2204], ["Si", 0.0, 0.0, 0.2204], ["Si", 0.1667, 0.3333, 0.2204], ["Si", 0.3333, 0.6667, 0.2204], ["Si", 0.3333, 0.1667, 0.2204], ["Si", 0.5, 0.5, 0.2204], ["Si", 0.6667, 0.8333, 0.2204], ["Si", 0.5, 1.0, 0.2204], ["Si", 0.6667, 0.3333, 0.2204], ["Si", 0.8333, 0.6667, 0.2204], ["Si", 0.8333, 0.1667, 0.2204], ["C", 0.1667, 0.6667, 0.2341], ["C", 0.3333, 0.0, 0.2341], ["C", 0.1667, 0.1667, 0.2341], ["C", 0.3333, 0.5, 0.2341], ["C", 0.5, 0.8333, 0.2341], ["C", 0.5, 0.3333, 0.2341], ["C", 0.6667, 0.6667, 0.2341], ["C", 0.8333, 0.0, 0.2341], ["C", 0.6667, 0.1667, 0.2341], ["C", 0.8333, 0.5, 0.2341], ["C", 0.0, 0.8333, 0.2341], ["C", 0.0, 0.3333, 0.2341], ["H", 0.1667, 0.6667, 0.2576], ["H", 0.3333, 0.0, 0.2576], ["H", 0.1667, 0.1667, 0.2576], ["H", 0.3333, 0.5, 0.2576], ["H", 0.5, 0.8333, 0.2576], ["H", 0.5, 0.3333, 0.2576], ["H", 0.6667, 0.6667, 0.2576], ["H", 0.8333, 0.0, 0.2576], ["H", 0.6667, 0.1667, 0.2576], ["H", 0.8333, 0.5, 0.2576], ["H", 0.0, 0.8333, 0.2576], ["H", 0.0, 0.3333, 0.2576], ["Y", 0.1052, 0.1297, 0.9323], ["Y", 0.0102, 0.8322, 0.6631], ["O", 0.7328, 0.6406, 0.6878], ["O", 0.2001, 0.7859, 0.8091], ["O", 0.2276, 0.1924, 0.8281], ["Y", 0.2085, 0.44, 0.7316], ["O", 0.8503, 0.673, 0.6347], ["Y", 0.0504, 0.2425, 0.7937], ["O", 0.9721, 0.976, 0.9642], ["O", 0.6741, 0.8269, 0.6352], ["O", 0.5214, 0.6004, 0.9088], ["O", 0.5136, 0.9971, 0.9653], ["O", 0.1136, 0.4564, 0.8206], ["O", 0.3372, 0.59, 0.6927], ["O", 0.1785, 0.9655, 0.7518], ["O", 0.6788, 0.3499, 0.6352], ["O", 0.6828, 0.8429, 0.8578], ["O", 0.9908, 0.9905, 0.6927], ["Y", 0.8441, 0.2763, 0.7378], ["Ba", 0.9319, 0.5372, 0.7977], ["O", 0.2098, 0.5972, 0.8953], ["Y", 0.3129, 0.5201, 0.932], ["Y", 0.7597, 0.0613, 0.8737], ["O", 0.6554, 0.3246, 0.9626], ["O", 0.3349, 0.2384, 0.7059], ["Ba", 0.514, 0.1938, 0.6716], ["O", 0.7175, 0.8116, 0.7431], ["Y", 0.1145, 0.4156, 0.8671], ["O", 0.5272, 0.8701, 0.7897], ["O", 0.9352, 0.7151, 0.7499], ["O", 0.2217, 0.3234, 0.8963], ["O", 0.1597, 0.3293, 0.9614], ["Y", 0.8237, 0.5039, 0.6677], ["Y", 0.5961, 0.0996, 0.7952], ["O", 0.7571, 0.5468, 0.89], ["O", 0.4497, 0.5892, 0.8272], ["O", 0.8298, 0.2543, 0.7871], ["Y", 0.7236, 0.5871, 0.7351], ["Ba", 0.409, 0.8315, 0.8627], ["O", 0.5286, 0.3833, 0.8476], ["O", 0.0614, 0.6672, 0.6868], ["Y", 0.3195, 0.2183, 0.8733], ["O", 0.4979, 0.4955, 0.6357], ["Y", 0.1382, 0.7311, 0.7326], ["Y", 0.3647, 0.833, 0.6668], ["Y", 0.4137, 0.0696, 0.9342], ["O", 0.7451, 0.3917, 0.7113], ["Y", 0.4352, 0.3829, 0.8038], ["Y", 0.1745, 0.197, 0.6707], ["Y", 0.1422, 0.4893, 0.6623], ["O", 0.2719, 0.4076, 0.7762], ["Y", 0.6287, 0.4816, 0.9336], ["O", 0.0009, 0.1941, 0.7474], ["Ba", 0.7119, 0.7896, 0.8007], ["O", 0.6036, 0.097, 0.744], ["O", 0.6415, 0.5145, 0.7803], ["O", 0.1957, 0.8616, 0.9626], ["O", 0.0643, 0.3134, 0.6929], ["O", 0.3163, 0.1638, 0.6373], ["Y", 0.5331, 0.8619, 0.7356], ["O", 0.8234, 0.1344, 0.9668], ["Y", 0.8051, 0.0038, 0.6645], ["O", 0.346, 0.9183, 0.7099], ["O", 0.5758, 0.0062, 0.9023], ["O", 0.0111, 0.5195, 0.9629], ["Ba", 0.6725, 0.8881, 0.9419], ["O", 0.9075, 0.084, 0.9077], ["O", 0.4195, 0.1581, 0.7858], ["O", 0.5169, 0.2675, 0.9045], ["O", 0.9979, 0.0052, 0.6363], ["O", 0.1689, 0.3379, 0.6352], ["O", 0.0356, 0.4904, 0.7478], ["O", 0.322, 0.1688, 0.9627], ["O", 0.3572, 0.6813, 0.9639], ["O", 0.3177, 0.6811, 0.7492], ["Y", 0.6722, 0.3228, 0.8695], ["Y", 0.6037, 0.6136, 0.867], ["O", 0.8096, 0.6507, 0.9615], ["O", 0.3369, 0.6631, 0.6357], ["O", 0.4831, 0.5, 0.9639], ["Y", 0.9641, 0.9619, 0.7421], ["Ba", 0.8653, 0.3096, 0.9321], ["Ba", 0.0367, 0.7175, 0.9241], ["O", 0.8326, 0.1672, 0.6363], ["O", 0.6045, 0.1157, 0.8432], ["O", 0.984, 0.4975, 0.6348], ["O", 0.8818, 0.3139, 0.8722], ["Y", 0.5464, 0.6508, 0.6679], ["O", 0.5905, 0.8839, 0.6875], ["O", 0.9878, 0.0016, 0.7915], ["O", 0.1847, 0.8415, 0.6366], ["Y", 0.3913, 0.115, 0.7368], ["Y", 0.1906, 0.9899, 0.7996], ["Y", 0.3113, 0.6425, 0.7965], ["O", 0.4981, 0.9982, 0.6361], ["O", 0.2213, 0.0329, 0.9036]]}, "definitions": "The barrier for holes is the channel's valence edge less the insulator's, and that for electrons is the insulator's conduction edge less the channel's. By our own rule, the glass's valence edge passes over one filled level for every 20 anions, which in oxides usually puts it 0.2 to 0.7 eV under the highest, and with nitrogen can put it further. Its conduction edge passes over up to as many empty levels that are spread over fewer than ten atoms.", "run_times": ["r²SCAN and HSE06 on the channel's crystal (8 atoms): 8 s on 16 vCPUs (Intel Xeon).", "melt, quench and vibrations of the glass with PET-MAD, 6 runs (96 atoms): 862 to 2,388 s each on 4 vCPUs (AMD EPYC, Intel Xeon).", "r²SCAN relaxation of the glass in the DFT code, 6 runs (96 atoms): 106 to 555 s each on 16 vCPUs (AMD EPYC).", "levels of the glass in the DFT code, once with HSE06 and twice with dielectric-dependent PBE0, 6 runs (96 atoms): 224 to 591 s each on 16 vCPUs (AMD EPYC, Intel Xeon).", "melt and quench of the insulator on the channel with PET-MAD, 10 runs (264 atoms): 1,088 to 1,526 s each on 16 vCPUs (AMD EPYC).", "r²SCAN relaxation of the stack in the DFT code, 10 runs (360 atoms): 219 to 447 s each on 16 vCPUs (AMD EPYC)."]}